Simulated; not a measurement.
{"formula": "SrTe", "space_group": "Fm-3m", "property": "the elastic constants, and the bulk, shear and Young's moduli", "method": {"name": "small strains, starting from the crystal as relaxed in rVV10", "program": "VASP 6.6.1", "run_in": "rVV10", "as_run": ["VASP strained the relaxed crystal, in rVV10."], "in_general": "The cell is strained slightly along each independent direction, its atoms are relaxed, and the elastic constants are read from the stresses, in the ground state's own method and magnetic order. The moduli are Hill's means for a dense polycrystal at 0 K. They say how a perfect crystal gives at first, and nothing of when it yields or breaks. Our DFT code, VASP or ABINIT gives the forces and stresses, and our own scripts fit the constants to them. Outside our DFT code they also relax the atoms, and they correct VASP's stress for its cutoff."}, "notes": ["VASP strained the relaxed crystal, in rVV10."], "structure": {"cell": {"a": 6.724}, "sites": [["Sr", "4a", 0, 0, 0], ["Te", "4b", 0.5, 0.5, 0.5]], "relaxed_in": "rVV10", "starting_structure": "a calculated one from the Materials Project"}, "values": {"bulk_modulus_in_GPa": 34, "shear_modulus_in_GPa": 21, "Young's_modulus_in_GPa": 53}, "notes_on_the_results": {"notes": ["Elastic constants in GPa (atoms relaxed under strains of about 1%): C₁₁ = 82.0, C₁₂ = 10.8, C₄₄ = 14.7.", "A polycrystal, by Hill's mean: bulk modulus 34.5 GPa, shear modulus 21.2 GPa, Young's modulus 52.7 GPa, Poisson's ratio 0.25."]}, "run_times": {"this_calculation": ["The learned potential PET-OMat, finite-difference Hessian to precondition DFT's relaxation, 2 runs (2 atoms): 1 s each on 4 vCPUs (AMD EPYC).", "VASP, rVV10 relaxation in a fixed cell for the elastic constants, 2 runs (2 atoms, 6×6×6 k-mesh, 1 step): 22 to 27 s each on 16 vCPUs (Intel Xeon).", "Together these used 13 vCPU-minutes."]}}